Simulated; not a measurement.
{"formula": "Ir2Zn3Sn2", "space_group": "P6_3/mmc", "property": "Mössbauer parameters", "of": {"nucleus": "119Sn"}, "method": {"name": "r²SCAN", "program": "dft", "known_error": "In our tests its isomer shifts missed 27 measured ones by 0.12 mm/s on average, and its splittings were typically a quarter off, and too large for tin(II)."}, "notes": ["The parameters are for atoms at rest. Velocities are for the γ ray of 23.87 keV. The splitting has the sign of eQVzz, for the excited level's tabulated quadrupole moment Q of −132 mb (Stone, IAEA, INDC(NDS)-0833, 2021).", "The isomer shift is against CaSnO₃ or SnO₂, from the density at the nucleus by a straight line that is fitted to the measured shifts of 27 sites. How well it ranks similar crystals hasn't been tested.", "Spin–orbit coupling is left out, which can move the gradients at and beside Ir and Sn. In our tests it moved some heavy elements' by next to nothing, and Bi's in Bi₂Se₃ by over half."], "structure": {"cell": {"a": 4.288, "c": 15.52}, "sites": [["Ir", "2a", 0, 0, 0], ["Ir", "2c", "1/3", "2/3", 0.25], ["Zn", "2d", "1/3", "2/3", 0.75], ["Zn", "4e", 0, 0, 0.1682], ["Sn", "4f", "1/3", "2/3", 0.0731]], "relaxed_in": "r²SCAN", "starting_structure": "a calculated one, made by putting other elements into a structure from the Materials Project or the Crystallography Open Database and relaxing it with the learned potential PET-OMat"}, "values": {"sites": {"Sn": {"isomer_shift_mm_per_s": 1.63, "quadrupole_splitting_mm_per_s": 0.22, "Vzz_1e21_V_per_m2": -2.61, "asymmetry": 0, "Vzz_axis": "along c (towards a neighbouring Ir)"}}}, "ground_state": {"method": "r²SCAN", "program": "dft", "energy_above_hull_meV_per_atom": 7, "magnetic_order": "none"}, "notes_on_the_results": {"notes": ["At Sn, a coarser mesh of k-points changes the quadrupole splitting by 0.03 mm/s.", "By Löwdin's projections, Sn's valence shell holds 1.50 s and 2.89 p electrons, of which the p orbital along the axis of Vzz holds 0.98 electrons, and the two across it 0.96 each on average. These counts move charge from anions to cations, so they compare only between sites with like neighbours, and to about 0.03 electron. In our tests an imbalance of under 0.2 electron followed the gradient poorly. In a few test crystals an s electron was worth about +3.6 mm/s of shift, and a p electron −0.4."]}, "run_times": {"this_property": ["r²SCAN single point with electric field gradients (14 atoms, 900 k-points): 12 s on 16 vCPUs (AMD EPYC).", "r²SCAN single point with electric field gradients (14 atoms, 576 k-points): 29 s on 4 vCPUs (AMD EPYC).", "r²SCAN single point (14 atoms, 576 k-points): 46 s on 4 vCPUs (AMD EPYC).", "Together these used 8.2 vCPU-minutes."]}}